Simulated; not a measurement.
{"what": "Modifying a surface, as before an etch: O replaced by 2 F, on a rearranged form of fluorinated monoclinic ZrO₂(-111), with F", "coverage": "4 exchanges in the cell, which is 3.0 per nm², or 4/3 for each (1×1) cell of the unreconstructed face", "series": "The coverage changes, through 1, 2, 3, 4 and 6 in the cell.", "method": "Plane-wave PAW DFT in our DFT code, with a smooth cutoff centred on 570 eV, a Γ-centred 2×2 mesh, a dipole correction, and Gaussian smearing of 0.02 eV, extrapolated to zero. Slabs and gases were relaxed in r²SCAN+rVV10. RPBE, rev-vdW-DF2 and HSE06 are single points on the r²SCAN+rVV10 structures and lattice, and of those only rev-vdW-DF2 has dispersion. The cell keeps the untreated lattice, so a modified layer can be strained. Energies have no zero-point, thermal or spin–orbit terms, and none is a barrier. Each slab's energy had a search for lower electronic states, spin-polarised ones included (a lighter one in HSE06). Each gas is the lowest of a few shapes, in each functional's own lowest spin, which needn't be the measured ground state.", "starting_surface": "Zr₃₆F₄₈O₄₈, over 133.1 Å². The slab was cut from the bulk crystal, with 3 trilayers, of which the lowest is held. Some of the top layer's O were each exchanged for two F, at places that were sought with the learned potential PET-MAD and ranked in r²SCAN+rVV10. That layer is an oxyfluoride, with about a quarter of the F below the surface. Its back has the same ending, which is held too. All that, and any count in its name, describes the surface as it was first made. A further search with nothing added, on learned potentials and then in DFT, found a rearranged form, which is the start here. Its energy against the first, in eV a cell, is -1.83 in r²SCAN+rVV10, -3.66 in RPBE and -2.19 in rev-vdW-DF2. Back bonds broken: 12 Zr–O and 12 Zr–F. New ones: 8 Zr–F and 9 Zr–O. Some F has gone into the slab, down to 2.4 Å under the first form's top cation. Atoms other than H, N, O, S and halogens that lie over 1.2 Å from the first places that they best match: 1 Zr (up to 2.0 Å; 1 lifted, by up to 1.9). Its top, from which heights count, lies 1.7 Å above the first form's. A real surface needn't have this form.", "search": "Basin hopping with short anneals, on the learned potentials PET-MAD-XS and PET-MAD-S (1.6), which have no spin, tried 8,921 structures, with the added atoms on the surface, in its bonds and beneath it. From the lowest, 200 more were tried on another learned potential. The lowest from a search that began on the surface as it was first made was a start and a candidate too. The lowest structures on like materials and at a neighbouring coverage (after a further search) were also tried here, first on a learned potential. The structure shown was missed by this coverage's own search, and found by a further search from a neighbouring coverage's lowest. The surface's own atoms could move, but none was added or lost beyond the exchange, which fixes only the net composition. A structure didn't count if a molecule had come off, if two like added atoms had bonded, if one lay among the held atoms, or if it stood over 6 Å above the starting top. DFT calculated 20 of them and relaxed 17, with PET-MAD-S choosing the optimiser's steps. The lowest in this cell needn't be the real surface's form, nor one that it can reach.", "known_errors": "This surface's values haven't been checked against measurements. On elemental metals, r²SCAN+rVV10 overbound 14 measured adatoms by a mean 12% of their bonds (0.41 eV), and RPBE erred by 5%. Against nine measured enthalpies of reactions among main-group gases, the bare electronic energies were off by a mean 2% (0.16 eV) in r²SCAN+rVV10, 8% in RPBE, 5% in rev-vdW-DF2 and 2% in HSE06. Against four of tungsten's fluorides, which also lack spin–orbit coupling, r²SCAN+rVV10 overbound by a mean 7% (0.9 eV). Removal energies haven't been checked against measurements, and aren't etch rates. They can jump by several eV between coverages, with how well the hole heals. Of about 1,600 whose remaining atoms another calculation also reached, a fifth were over 10% lower with the rest in its lowest known form. RPBE's removal energies can be far below the others'. In one test each on Si, TiN and HfO₂, relaxing the slabs in RPBE at its own volume raised them by 1, 5 and 19% (up to 0.65 eV), which closed under a fifth of that difference. A second search, twice as hard and from another seed, ended over 0.05 eV a cell above or below the first in 3 of 78 plain overlayers, and in 33 of 76 rebuilt layers. Those 33 differed by a median 3% of the mean reaction energy (0.04 eV), and four by over 10%. On the same structures and one k-point, VASP differed from our DFT code by a mean 0.7% in both 173 reaction energies (0.01 eV) and 100 removal energies (0.03 eV). Lower structures can still have been missed. A rebuilt layer's shift of levels depends on the structure that its search ended in, which all the methods share. In 76 such layers a second search moved it by a mean 22% (0.24 eV) in r²SCAN+rVV10, and by up to 2 eV, with a change of sign. It moved 78 plain overlayers' shifts by a mean 4%, and seven of those by 0.05 to 0.5 eV.", "lowest_structure_in_r²SCAN+rVV10": "Back bonds broken in the cell, besides those of the atoms that were exchanged: 6 (3 of them to the starting surface's bridging OH, NHₓ or F). Added atoms that lie beneath a neighbour: 3. Atoms other than H, N, O, S and halogens that lie over 1.2 Å from the starting places that they best match: 1 Zr (up to 2.0 Å; 1 lifted by over 1.5 Å, and at most 1.9). New bonds among the surface's own atoms: 1 Zr–F.", "reaction_energies_eV (negative is downhill)": [{"reaction": "O(surface) + 2 HF(g) → 2 F(surface) + H₂O(g)", "mean_from_the_starting_surface": {"r²SCAN+rVV10": -1.37, "RPBE": -1.0, "rev-vdW-DF2": -1.16, "HSE06": -1.15}, "methods_on_its_sign": "they agree", "mean_from_3_to_4_in_the_cell": {"r²SCAN+rVV10": -1.16, "RPBE": -0.7, "rev-vdW-DF2": -0.94, "HSE06": -0.85}}, {"reaction": "O(surface) + F₂(g) → 2 F(surface) + 1/2 O₂(g)", "mean_from_the_starting_surface": {"r²SCAN+rVV10": -4.51, "RPBE": -4.04, "rev-vdW-DF2": -4.15, "HSE06": -4.35}, "methods_on_its_sign": "they agree"}], "taking_off_an_atom": {"about": "The energy to take one atom of the surface into the gas, alone or with ligands from within 5 Å. PET-MAD-S ranked up to 12 unlike atoms that have enough within that reach, mostly with only their own and the nearest others, and DFT relaxed what the easiest of those left behind. That had no further search, so each value is an upper bound on its reaction's energy in this cell. A lone atom was taken from a modified site. Bonds and moves are net changes, since a like atom can drop into the hole. Only these products were tried.", "from_this_surface": [{"leaves_as": "ZrF₄(g)", "its_unpaired_electrons_in_r²SCAN+rVV10": 0, "energy_eV": {"r²SCAN+rVV10": 2.75, "RPBE": 0.43, "rev-vdW-DF2": 2.07, "HSE06": 1.59}, "methods_on_the_sign": "they agree", "bonds_cut": {"Zr–F": 3}, "its_ligands": "It had 4 of its 4 ligands already.", "atoms_tried": 4, "largest_move_of_the_rest_Å": 0.29, "with_the_rest_in_its_lowest_known_form": {"about": "Another calculation reached a lower structure of the remaining atoms, by taking ZrF₄ off the surface with O replaced by 2 F (4 in the cell), in another structure of that surface. Getting there from this one may take several hops, which weren't calculated.", "energy_eV": {"r²SCAN+rVV10": 2.63, "RPBE": 0.35, "rev-vdW-DF2": 1.97, "HSE06": 1.52}}}]}, "the_modified_layer": {"about": "All in r²SCAN+rVV10, as means over each group. For the surface's own atoms, two numbers are the values before and after the modification. Bonds are judged by distance. A back bond joins two of the starting surface's atoms, other than H and terminal groups, and counts as broken once it's 25% longer or another atom has gone into it. ICOHP (more negative for a stronger covalent bond, and not a bond energy) and the bond order ICOBI come from our DFT code's own, still provisional projection, and compare only between bonds of the same elements. Bader's charges are left out where their basins are in doubt. Löwdin's depend on the projection, and show only trends. The starting surface already has atoms like the added ones, so which count as added, here and in the structure, goes only by matching their places, and differs from the net change. That also counts any contact that has only slipped across our limit for a bond, with hardly a move.", "added_atoms": [{"atoms": "3 F, bonded to 3 Zr, with at least one of those over 0.6 Å above it", "height_over_those_Å": -0.24, "Bader_charge_e": -0.8, "Löwdin_charge_e": -0.49, "F–Zr": {"length_Å": 2.292, "range_Å": [2.15, 2.53], "ICOHP_eV": -2.42, "ICOBI": 0.25}}, {"atoms": "3 F, bonded to 2 Zr", "height_over_those_Å": 0.24, "Bader_charge_e": -0.75, "Löwdin_charge_e": -0.45, "F–Zr": {"length_Å": 2.122, "range_Å": [2.03, 2.24], "ICOHP_eV": -3.78, "ICOBI": 0.42}}, {"atoms": "2 F, bonded to 1 Zr", "height_over_those_Å": 1.79, "Bader_charge_e": -0.65, "Löwdin_charge_e": -0.39, "F–Zr": {"length_Å": 1.883, "ICOHP_eV": -7.14, "ICOBI": 0.93}}], "net_change_in_the_count_of_F_atoms, by_their_bonds_to_atoms_other_than_H": {"F with 1": 1, "F with 2": 6, "F with 3": 1}, "lowest_and_highest_added_atom_over_the_starting_top_Å": [-5.19, -0.05], "mean_distance_to_the_nearest_like_added_atom_Å": {"F": 2.72}, "the_surface's_atoms": [{"atoms": "3 Zr, bonded to 1 F of the added atoms", "rise_Å": 0.19, "Bader_charge_e": [2.72, 2.73], "change_of_Löwdin_charge_e": 0.04, "back_bonds_an_atom": {"before": 7.0, "kept": 5.3, "broken": 0.7, "lost_in_the_exchange": 1.0}, "kept_back_bonds": {"to": "F, O", "length_Å": [2.159, 2.136], "ICOHP_eV": [-3.93, -4.2], "ICOBI": [0.491, 0.534]}}, {"atoms": "1 Zr, bonded to 2 F of the added atoms", "rise_Å": -0.05, "Bader_charge_e": [2.72, 2.78], "change_of_Löwdin_charge_e": 0.05, "back_bonds_an_atom": {"before": 6.0, "kept": 4.0, "lost_in_the_exchange": 2.0}, "kept_back_bonds": {"to": "F, O", "length_Å": [2.328, 2.204], "ICOHP_eV": [-2.6, -3.51], "ICOBI": [0.32, 0.44]}}, {"atoms": "3 Zr, bonded to 3 F of the added atoms", "rise_Å": 0.2, "Bader_charge_e": [2.71, 2.78], "change_of_Löwdin_charge_e": 0.08, "back_bonds_an_atom": {"before": 7.0, "kept": 4.7, "lost_in_the_exchange": 2.3, "new": {"F": 0.3}}, "kept_back_bonds": {"to": "F, O", "length_Å": [2.163, 2.16], "ICOHP_eV": [-3.8, -3.95], "ICOBI": [0.466, 0.502]}}, {"atoms": "1 lifted Zr, bonded to 3 F of the added atoms", "rise_Å": 1.93, "Bader_charge_e": [2.78, 2.88], "change_of_Löwdin_charge_e": 0.18, "back_bonds_an_atom": {"before": 7.0, "kept": 2.0, "broken": 4.0, "lost_in_the_exchange": 1.0}, "kept_back_bonds": {"to": "F", "length_Å": [2.151, 2.105], "ICOHP_eV": [-3.48, -3.76], "ICOBI": [0.378, 0.413]}}], "broken_back_bonds_in_the_cell": 6}, "levels_eV": {"about": "The edges are the highest filled and lowest empty levels on the mesh, from the vacuum over the top face. The whole slab's are often states of its untreated back, so the upper half's take only levels with a third or more of their weight above about the starting slab's middle, and can jump by 1 eV or more as a level crosses that share. They are a thin slab's, which may be surface states, and aren't the bulk's ionisation energy or electron affinity.", "edges": {"r²SCAN+rVV10": {"before": {"whole_slab": [-9.17, -4.96], "upper_half": [-9.17, -4.47]}, "after": {"whole_slab": [-9.3, -4.78], "upper_half": [-9.3, -4.37]}}, "HSE06": {"before": {"whole_slab": [-10.05, -4.7], "upper_half": [-10.05, -4.17]}, "after": {"whole_slab": [-10.18, -4.52], "upper_half": [-10.18, -4.0]}}}, "rise_of_the_vacuum_level_over_the_held_atoms'_potential": {"r²SCAN+rVV10": -0.16, "RPBE": -0.14, "rev-vdW-DF2": -0.15, "HSE06": -0.17}}, "other_structures": {"others_that_r²SCAN+rVV10_relaxed_to_within_0.01_to_0.2_eV_a_cell": 4, "some_with_other_sites_or_bonds (which needn't be the next lowest)": [{"r²SCAN+rVV10_energy_above_this_one_eV_a_cell": 0.03, "added_atoms": "4 F bonded to 2 Zr; 2 F bonded to 1 Zr; 2 F bonded to 2 Zr, with at least one of those over 0.6 Å above it. Broken bonds of the surface's own: 15. New ones: 12."}, {"r²SCAN+rVV10_energy_above_this_one_eV_a_cell": 0.03, "added_atoms": "4 F bonded to 3 Zr, with at least one of those over 0.6 Å above it; 2 F bonded to 2 Zr; 1 F bonded to 1 Zr; 1 F bonded to 2 Zr, with at least one of those over 0.6 Å above it. Broken bonds of the surface's own: 5. New ones: 1."}]}, "structure": {"about": "Relaxed in r²SCAN+rVV10, in Cartesian Å, and without its 51 deepest atoms.", "cell": [[11.97, 0.0, 0.0], [-4.981, 11.115, 0.0], [0.0, 0.0, 30.0]], "added": ["F 1.65 6.30 14.49", "F 0.09 4.59 12.91", "F 3.76 6.68 12.57", "F 7.59 1.26 12.49", "F 4.50 5.43 10.53", "F 6.52 3.96 10.16", "F 8.91 3.60 9.61", "F 6.20 6.84 9.35"], "others": ["F -4.08 9.72 14.60", "F 10.00 3.09 13.81", "F -0.78 11.05 13.24", "F 5.95 8.18 12.98", "Zr 7.65 9.30 12.79", "F 5.29 3.80 12.66", "Zr 1.61 6.05 12.64", "F -0.29 7.09 12.58", "F -3.06 7.84 12.53", "F 6.28 10.88 12.45", "F 2.70 4.38 12.27", "Zr -1.50 3.48 12.05", "F 8.25 3.78 11.91", "F -3.11 10.63 11.88", "F 1.86 7.93 11.85", "F 0.31 2.41 11.79", "F 1.16 10.28 11.69", "F 6.75 6.24 11.66", "O 3.14 1.83 11.51", "Zr 4.27 0.08 11.37", "O 4.12 9.35 11.36", "O -1.98 5.34 11.19", "O 9.79 1.77 11.11", "Zr 4.96 7.44 11.11", "Zr 4.37 3.43 11.04", "F -1.19 9.17 10.97", "O 5.55 1.67 10.84", "F 6.56 9.00 10.76", "Zr 7.57 2.03 10.75", "F 0.67 5.80 10.72", "Zr 5.21 10.93 10.64", "Zr -1.03 7.11 10.62", "Zr 8.12 5.54 10.36", "Zr 2.34 9.29 10.28", "Zr 1.58 1.96 10.23", "O -3.05 7.34 9.95", "O 8.13 0.15 9.93", "F 0.10 0.49 9.88", "O 2.55 3.65 9.79", "O 3.47 7.61 9.69", "F 2.82 0.20 9.64", "F 0.67 8.13 9.63", "F -0.12 3.07 9.35", "F 0.51 10.58 9.34", "F 4.61 2.94 8.70", "O 5.16 10.30 8.70", "O -1.09 6.56 8.66", "O 7.30 1.98 8.30", "O 8.06 5.55 8.22", "O -3.94 9.39 8.15", "O 2.43 9.39 8.12", "O 1.70 5.69 8.10", "O 1.74 1.88 8.08", "Zr -2.86 7.58 7.84", "Zr 2.74 3.94 7.77", "Zr 8.44 0.17 7.76", "O -1.51 9.16 7.71", "O 9.75 1.76 7.67", "O 4.14 5.44 7.66", "Zr 2.95 7.27 7.61", "Zr -2.73 10.94 7.50", "Zr 8.60 3.55 7.48", "Zr 0.39 9.75 7.33", "Zr -0.28 2.35 7.30", "Zr 6.03 6.06 7.29", "O 4.24 0.47 7.26", "O -1.44 4.15 7.26", "O 4.91 7.85 7.23", "Zr 6.23 9.41 7.14", "Zr -0.10 5.73 7.11", "Zr 5.58 1.97 7.07", "O 0.91 7.76 6.81", "O 6.55 4.01 6.81", "O 0.21 0.32 6.80", "O 7.33 7.57 6.53", "O 0.98 3.88 6.49", "O 6.66 0.23 6.48"]}, "run_times": ["r²SCAN+rVV10 relaxation of the starting surface in our DFT code, with other functionals' single points, 2 runs (132 atoms): 1,147 to 1,765 s each on 16 vCPUs (AMD EPYC, AMD EPYC 9755).", "r²SCAN+rVV10 relaxations of a gas in our DFT code, with other functionals' single points, 5 runs (2 to 5 atoms): 143 to 1,851 s each on 8 vCPUs (AMD EPYC, Intel Xeon).", "r²SCAN+rVV10 relaxations with the treatment undone, in our DFT code (132 atoms): 266 s on 16 vCPUs (AMD EPYC).", "HSE06 single points in our DFT code, from r²SCAN+rVV10's states (132 atoms): 3,235 s on 32 vCPUs (AMD EPYC 9755).", "basin hopping on the learned potentials PET-MAD-XS and PET-MAD-S (1.6), 4 runs (136 atoms): 1,955 to 3,322 s each on 16 vCPUs (AMD EPYC, Intel Xeon).", "random changes to structures, with no calculation: 9 s on 4 vCPUs (AMD EPYC).", "relaxations with a learned potential, and not DFT, 3 runs (136 atoms): 2 to 18 s each on one shared H100.", "r²SCAN+rVV10 relaxations of a coverage's candidates in our DFT code, with other functionals' single points, 3 runs (136 atoms): 880 to 7,816 s each on 16 vCPUs (AMD EPYC, AMD EPYC 9755, Intel Xeon).", "r²SCAN+rVV10 relaxations of the surfaces that products leave behind, in our DFT code, with other functionals' single points (131 atoms): 1,466 s on 16 vCPUs (AMD EPYC 9755).", "HSE06 single points in our DFT code, from r²SCAN+rVV10's states (136 atoms): 96 s on one H100."]}